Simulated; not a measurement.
{"formula": "Cu4TiS4", "space_group": "I-42m", "property": "shifts of the vibrations at Γ with pressure", "method": {"name": "harmonic modes at Γ, from force constants by perturbation theory in r²SCAN, in cells with 2% less and more volume, with the shape and atoms relaxed", "program": "The DFT code, with our own scripts for the modes and their slopes", "known_error": "In our tests on 14 insulators without moments, half of 62 measured slopes, all under 10 cm⁻¹ per GPa, were met within 0.4, and nine in ten within 1.1."}, "notes": ["A Grüneisen parameter is −d ln ν/d ln V, and a slope is that times the frequency over the bulk modulus, both at zero pressure and 0 K.", "In our tests, two codes' Grüneisen parameters differed by up to 0.15 for lines above 170 cm⁻¹, and mostly by up to 0.4 for those from 90 to 150, and none under 90 was compared. For a line near 90 cm⁻¹ that pressure softens fast, they were −5.9 and −4.4.", "Polar modes are taken at their transverse frequencies.", "The remaining notes are on the crystal's structure and ground state.", "r²SCAN puts Cu's and Ag's filled d levels too high, so such a compound's gap is typically 0.6 to 1.1 eV too narrow, and can close."], "values": {"highest_mode_slope_cm-1_per_GPa": 6.8, "highest_mode_gruneisen_parameter": 1.28, "least_gruneisen_parameter_of_modes_from_50_cm-1": -0.8, "modes": [{"frequency_cm-1": 79, "symmetry": "E", "allowed_in": "Raman and infrared", "gruneisen_parameter": -0.8, "slope_cm-1_per_GPa": -0.7, "kinetic_energy_and_motion": "Cu 86%"}, {"frequency_cm-1": 89, "symmetry": "A2", "allowed_in": "neither Raman nor infrared", "gruneisen_parameter": 0.5, "slope_cm-1_per_GPa": 0.5, "kinetic_energy_and_motion": "Cu 90%"}, {"frequency_cm-1": 117, "symmetry": "E", "allowed_in": "Raman and infrared", "gruneisen_parameter": 3.9, "slope_cm-1_per_GPa": 5.4, "kinetic_energy_and_motion": "Cu 96%"}, {"frequency_cm-1": 125, "symmetry": "A1", "allowed_in": "Raman", "gruneisen_parameter": 1.6, "slope_cm-1_per_GPa": 2.5, "kinetic_energy_and_motion": "Cu 95%"}, {"frequency_cm-1": 126, "symmetry": "B2", "allowed_in": "Raman and infrared", "gruneisen_parameter": 1.7, "slope_cm-1_per_GPa": 2.6, "kinetic_energy_and_motion": "Cu 91%"}, {"frequency_cm-1": 133, "symmetry": "E", "allowed_in": "Raman and infrared", "gruneisen_parameter": 1.7, "slope_cm-1_per_GPa": 2.7, "kinetic_energy_and_motion": "Cu 87%"}, {"frequency_cm-1": 199, "symmetry": "B2", "allowed_in": "Raman and infrared", "gruneisen_parameter": 2.48, "slope_cm-1_per_GPa": 5.9, "kinetic_energy_and_motion": "Cu 42%, S 31%, Ti 27%; stretches Cu–S"}, {"frequency_cm-1": 215, "symmetry": "E", "allowed_in": "Raman and infrared", "gruneisen_parameter": 2.49, "slope_cm-1_per_GPa": 6.4, "kinetic_energy_and_motion": "Cu 48%, S 28%, Ti 23%"}, {"frequency_cm-1": 241, "symmetry": "E", "allowed_in": "Raman and infrared", "gruneisen_parameter": 1.72, "slope_cm-1_per_GPa": 5.0, "kinetic_energy_and_motion": "S 87%; stretches Cu–S"}, {"frequency_cm-1": 256, "symmetry": "B2", "allowed_in": "Raman and infrared", "gruneisen_parameter": 1.09, "slope_cm-1_per_GPa": 3.4, "kinetic_energy_and_motion": "S 78%, Ti 16%; stretches Cu–S"}, {"frequency_cm-1": 257, "symmetry": "E", "allowed_in": "Raman and infrared", "gruneisen_parameter": 1.17, "slope_cm-1_per_GPa": 3.6, "kinetic_energy_and_motion": "S 79%; stretches Cu–S"}, {"frequency_cm-1": 259, "symmetry": "A2", "allowed_in": "neither Raman nor infrared", "gruneisen_parameter": 1.7, "slope_cm-1_per_GPa": 5.3, "kinetic_energy_and_motion": "S 90%; stretches Cu–S"}, {"frequency_cm-1": 267, "symmetry": "B1", "allowed_in": "Raman", "gruneisen_parameter": 1.05, "slope_cm-1_per_GPa": 3.4, "kinetic_energy_and_motion": "S 100%; stretches Cu–S"}, {"frequency_cm-1": 270, "symmetry": "A1", "allowed_in": "Raman", "gruneisen_parameter": 1.24, "slope_cm-1_per_GPa": 4.0, "kinetic_energy_and_motion": "S 96%; stretches Cu–S"}, {"frequency_cm-1": 406, "symmetry": "A1", "allowed_in": "Raman", "gruneisen_parameter": 1.36, "slope_cm-1_per_GPa": 6.6, "kinetic_energy_and_motion": "S 99%; stretches Cu–S and Ti–S"}, {"frequency_cm-1": 439, "symmetry": "B2", "allowed_in": "Raman and infrared", "gruneisen_parameter": 1.24, "slope_cm-1_per_GPa": 6.5, "kinetic_energy_and_motion": "S 60%, Ti 39%; stretches Ti–S"}, {"frequency_cm-1": 440, "symmetry": "E", "allowed_in": "Raman and infrared", "gruneisen_parameter": 1.28, "slope_cm-1_per_GPa": 6.8, "kinetic_energy_and_motion": "S 56%, Ti 41%; stretches Ti–S"}], "bulk_modulus_GPa": 84, "percent_change_of_axes_for_1_percent_of_volume": {"a": 0.31, "c": 0.37}}, "structure": {"cell": {"a": 5.414, "c": 10.552}, "sites": [["Cu", "4c", 0, 0.5, 0], ["Cu", "4e", 0, 0, 0.2585], ["Ti", "2a", 0, 0, 0], ["S", "8i", 0.2442, 0.2442, 0.1253]], "relaxed_in": "r²SCAN", "starting_structure": "a calculated one from the Materials Project"}, "ground_state": {"method": "r²SCAN", "program": "dft", "energy_above_hull_meV_per_atom": 0, "magnetic_order": "none"}, "notes_on_the_results": {"notes": ["A separate calculation of its harmonic spectrum, by frozen waves, found no imaginary mode at its own wavevectors."]}, "run_times": {"this_property": ["r²SCAN relaxation in a fixed cell, 5 runs (9 atoms, 245 k-points): from 9 s (1 step) to 23 s (3 steps) on 4 vCPUs (AMD EPYC), summing to 89 s.", "r²SCAN DFPT Γ-point phonons with their ground state, 3 runs (9 atoms, 5×5×5 k-mesh): 21 to 24 s each on 16 vCPUs (AMD EPYC), summing to 67 s.", "Together these used 24 vCPU-minutes."]}}